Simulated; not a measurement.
{"formula": "Co2TiSn", "space_group": "Fm-3m", "property": "Mössbauer parameters", "of": {"nucleus": "119Sn"}, "method": {"name": "r²SCAN", "program": "dft", "known_error": "In our tests its isomer shifts missed 27 measured ones by 0.12 mm/s on average, and its splittings were typically a quarter off, and too large for tin(II)."}, "notes": ["The parameters are for atoms at rest.", "The hyperfine field rests on the calculated magnetic order, leaves out its orbital and dipolar parts, and isn't given as a value. At Sb in Pd₂MnSb it was 15% too large (Phys. Rev. C 13, OSTI 7362589).", "The isomer shift is against CaSnO₃ or SnO₂, from the density at the nucleus by a straight line that is fitted to measured shifts. How well it ranks similar crystals hasn't been tested.", "The values leave out spin–orbit coupling.", "The remaining notes are on the crystal's structure and ground state.", "r²SCAN can give a metal moments that are too large, or that the real one lacks, and can choose the wrong order."], "values": {"sites": {"Sn": {"isomer_shift_mm_per_s": 1.16, "quadrupole_splitting_mm_per_s": 0, "contact_hyperfine_field_T": null}}}, "structure": {"cell": {"a": 6.056}, "sites": [["Co", "8c", 0.25, 0.25, 0.25], ["Ti", "4a", 0, 0, 0], ["Sn", "4b", 0.5, 0.5, 0.5]], "relaxed_in": "r²SCAN", "starting_structure": "a measured one from the Crystallography Open Database"}, "ground_state": {"method": "r²SCAN", "program": "dft", "energy_above_hull_meV_per_atom": 0, "magnetic_order": "ferromagnetic"}, "notes_on_the_results": {"notes": ["At Sn the calculation gives a contact hyperfine field of +27.4 T, counted as positive along the crystal's net spin moment.", "By Löwdin's projections, Sn's valence shell holds 1.34 s and 3.39 p electrons. These counts move charge from anions to cations, so they compare only between sites with like neighbours, and to about 0.03 electron. In a few test crystals an s electron was worth about +3.6 mm/s of shift, and a p electron −0.4."]}, "run_times": {"this_property": ["r²SCAN single point with electric field gradients (4 atoms, 26×26×26 k-mesh, spin-polarised): 46 s on 16 vCPUs (AMD EPYC).", "r²SCAN single point with electric field gradients (4 atoms, 19×19×19 k-mesh, spin-polarised): 62 s on 4 vCPUs (AMD EPYC).", "r²SCAN single point (4 atoms, 16×16×16 k-mesh, spin-polarised): 23 s on 4 vCPUs (AMD EPYC).", "Together these used 18 vCPU-minutes."]}}